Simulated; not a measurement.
{"formula": "Co2VSi", "space_group": "Fm-3m", "property": "surface energy and work function", "of": {"face": "(1 1 1)", "termination": "half a plane of Si, with Co at 0.81 Å beneath it as cut"}, "method": {"name": "r²SCAN on a slab", "program": "dft", "known_error": "In our r²SCAN tests on four faces of Fe and Ni, work functions were 0.25 to 1.0 eV too low, and Fe's mean surface energy matched measurement; other magnets' are untested."}, "notes": ["Those differ slightly, which adds to the error of any difference between the runs, and can by itself fail a check.", "The surface stress is rough: in our test on one face of a metal, it went from 0.8 to 1.9 N/m with the mesh and the thickness.", "The moments are sizes, for each element's outermost atoms, however deep those lie. Each is within a sphere whose radius is about 0.4 of its atom's shortest bond, so a change in that bond at the face changes the value by that alone.", "The cut leaves half of one plane on each side, and a face that ends in a whole plane can have very different values.", "The cut breaks 29.1 Co–Si (2.44 Å), 21.9 Co–Co (2.82 Å), 21.9 V–Si (2.82 Å) and 14.6 Co–V (2.44 Å) bonds per nm², for the two new faces together.", "The slab is bare and stoichiometric. A learned potential (PET-OMat) chose its cut and starting positions, from which r²SCAN relaxed it. A reconstruction may have been missed, and no other thickness was tried.", "The remaining notes are on the crystal's structure and ground state.", "r²SCAN can give a metal moments that are too large, or that the real one lacks, and can choose the wrong order."], "caution": "Some of these results are doubtful; see the notes after them.", "values": {"surface_energy_J_per_m2": 2.73, "work_function_eV": 4.84, "tensile_surface_stress_averaged_over_directions_N_per_m": 2.3, "outer_atoms_move_out_from_slab_middle_A": {"Si": -0.26}, "moment_within_spheres_of_topmost_atoms_μB": {"Co": {"least": 0.11, "greatest": 0.91}, "V": 0.39}, "their_moment_within_spheres_in_the_crystal_μB": {"Co": 1.2, "V": 0.69}}, "structure": {"cell": {"a": 5.63}, "sites": [["Co", "8c", 0.25, 0.25, 0.25], ["V", "4a", 0, 0, 0], ["Si", "4b", 0.5, 0.5, 0.5]], "relaxed_in": "r²SCAN", "starting_structure": "a calculated one from the Materials Project", "slab": {"atoms": 32, "thickness_A": 13.0, "surface_cell": {"a": 3.98, "b": 6.9, "gamma": 90.0}}}, "ground_state": {"method": "r²SCAN", "program": "dft", "energy_above_hull_meV_per_atom": 0, "magnetic_order": "ferromagnetic"}, "notes_on_the_results": {"notes": ["The final run leaves forces of up to 0.59 eV/Å, so the slab isn't fully relaxed.", "The final run lies 0.04 J/m² below the end of the relaxation, so it may be in another state of its spins or orbitals, in which the atoms weren't relaxed.", "The slab was started in the crystal's magnetic order, and no other was tried, but the spins of some V atoms near a face turned over.", "Another cut of this face gives 2.65 J/m², as the mean of its two sides."]}, "run_times": {"this_property": ["The learned potential PET-OMat, first guess at the structure, which DFT may not use (4 atoms): 10 s on 4 vCPUs (AMD EPYC).", "The learned potential PET-OMat, screening and relaxations of candidate slabs, 3 runs (at most 96 atoms): from 20 s (1 face) to 51 s (7 faces) on 16 vCPUs (Intel Xeon), summing to 98 s.", "r²SCAN relaxation in a fixed cell (24 atoms, 70 k-points, spin-polarised, cell with vacuum, 5 steps): 2.8 min on 4 vCPUs (Intel Xeon 6975P-C).", "r²SCAN relaxation in a fixed cell (32 atoms, 50 k-points, spin-polarised, cell with vacuum, 9 steps): 3.0 min on 16 vCPUs (AMD EPYC).", "r²SCAN single point, 4 runs (spin-polarised): from 52 s (4 atoms, 3,920 k-points) to 2.5 min (24 atoms, 140 k-points, cell with vacuum) on 4 vCPUs, summing to 5.3 min.", "r²SCAN single point, 5 runs (spin-polarised): from 25 s (16 atoms, 196 k-points, cell with vacuum) to 2.2 min (32 atoms, 112 k-points, cell with vacuum) on 16 vCPUs, summing to 6.2 min.", "r²SCAN relaxation in a fixed cell, with its SCF unconverged (16 atoms, 100 k-points, spin-polarised, cell with vacuum): 2.7 min on 16 vCPUs (AMD EPYC).", "r²SCAN relaxation in a fixed cell, 3 runs (spin-polarised, cell with vacuum): from 2.9 min (16 atoms, 100 k-points, 5 steps) to 13 min (16 atoms, 100 k-points, 6 steps) on 16 vCPUs, summing to 27 min.", "r²SCAN single point (32 atoms, 98 k-points, spin-polarised, cell with vacuum): 7.3 min on 16 vCPUs (AMD EPYC).", "Together these used 13 vCPU-hours.", "These runs were for 5 cuts of its faces together."]}}